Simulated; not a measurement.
{"formula": "BaNd2Mn2O7", "space_group": "I4/mmm", "property": "optical response and colour of a metal", "method": {"name": "r²SCAN+U (U = 1.7 eV on Mn)", "program": "our DFT code", "known_error": "In our tests on 21 metals, its reflectance near 633 nm missed the measured one by 4 percentage points in the median, but by 19 to 28 in copper, TiN and AuAl₂, and in an earlier test by 38 in VN."}, "notes": ["The spectrum is that of independent particles, without local fields or spin–orbit coupling. The free electrons' damping isn't calculated, but taken as 0.1 eV. The transitions between bands are smeared by 0.1 eV, and their lifetimes, which would smooth peaks and dips, are left out.", "A reflectance is a flat surface's at normal incidence, and the colour is that of its mirror reflection in daylight. They and ε are means over polarisations. The film is free-standing and has that mean ε, and the sunlight is AM1.5G. The sphere is far smaller than the wavelength, and a value for a range is a mean over photon energy. The dip is the lowest clear local minimum from 390 to 750 nm, and its place is only rough.", "These are the figures of the magnetic order that is given, and can change much with that order. The plasma energy and colour can be far off if the moments are false. The 4f electrons of Nd are held in the core, so every transition from or to them is missing.", "The lowest plasmon is taken as the first energy at which ε₁ rises through zero with an ε₂ under 2, or under 5 if that zero is sharp. The strongest peak of energy loss can lie far higher. Over 8 eV ε₁ often grazes zero, so the plasmon can be many eV wide, and another zero could have counted. Its energy hasn't been tested against measurement.", "The remaining notes are on the crystal's structure and ground state.", "Nd is calculated as trivalent, with its 4f electrons held in the core, so their moment and levels are left out. Its PAW file is pslibrary's, regenerated with an added f projector that was set by agreement with VASP.", "r²SCAN+U can choose the wrong magnetic order, or give one to a crystal that really has none."], "caution": "The crystal's structure or ground state is in some doubt; see the notes after the results.", "values": {"unscreened_plasma_energy_of_free_electrons_eV": 2.28, "least_unscreened_plasma_energy_over_polarisations_eV": 0.35, "polarisation_of_plasmon_and_onset": "across c", "lowest_plasmon_eV": 11.36, "interband_onset_eV": null, "reflectance_percent": {"450 nm": 9, "550 nm": 7, "633 nm": 15, "650 nm": 14}, "permittivity_at_633_nm": {"ε1": 1.6, "ε2": 2.7}, "dip_in_reflectance": {"wavelength_nm": 560, "reflectance_percent": 7}, "interband_ε2": {"0.5 eV": 3.8, "0.75 eV": 3.5, "1 eV": 2.1, "1.25 eV": 7.1, "1.5 eV": 5.2, "2 eV": 2.4, "3 eV": 0.76, "5 eV": 1.1}, "colour_CIELAB": {"L*": 36, "a*": 12, "b*": 0, "C*": 12}, "sunlight_absorbed_by_an_opaque_piece_percent": 75, "daylight_through_a_10_nm_film_percent": 85, "width_of_hyperbolic_range_eV": 0.69, "absorption_of_a_small_sphere_in_water_um2_per_um3": {"400 to 700 nm": 9.1, "700 to 1350 nm": 17}, "mean_interband_ε2_from_800_to_2500_nm": 4.8}, "structure": {"cell": {"a": 3.91, "c": 20.527}, "sites": [["Ba", "2a", 0, 0, 0], ["Nd", "4e", 0, 0, 0.1819], ["Mn", "4e", 0, 0, 0.4005], ["O", "2b", 0, 0, 0.5], ["O", "4e", 0, 0, 0.2942], ["O", "8g", 0, 0.5, 0.1077]], "relaxed_in": "r²SCAN+U (U = 1.7 eV on Mn)", "starting_structure": "a calculated one from the Materials Project"}, "ground_state": {"method": "r²SCAN+U", "program": "our DFT code", "energy_above_hull_meV_per_atom": 6, "magnetic_order_without_4f_moments": "ferromagnetic", "kind_of_order_is_decided_in_this_method": false}, "notes_on_the_results": {"notes": ["The free electrons' plasma energy is 2.28 eV (2.8 across c and 0.4 along c). The plasmon is given for light polarised across c, where the crystal conducts best. That polarisation's ε₁ first rises through zero at 1.16 eV, but with an ε₂ of 2.5 that is too damped to count as a plasmon. With such a loss a zero counts only if its width is under a fifth of its energy, and this one's width is 0.48 eV. The lowest zero that is sharp, or has little loss, is the plasmon at 11.36 eV. By axis, the lowest plasmons are: none under 8 eV (a zero at 1.16 eV is too damped) across c and 1.76 eV along c.", "Up to 8 eV, the mean ε₂ of the transitions between bands has local peaks of 4.2 at 0.6 eV, 11 at 1.4 eV and 1.2 at 3.3 eV. For light polarised across c, the ε₂ of the transitions between bands is already over 1 at 0.3 eV, the lowest energy that is looked at, so no onset is given. But it falls under 1 higher up. Counting only energies below 5 eV, it stays there longest from 2.16 eV, and that stretch ends at 4.99 eV. A clear window, in which it stays under 1 just above the plasmon, is looked for only where the plasmon lies under 5 eV.", "At 633 nm, depending on the polarisation, it reflects 17% across c and 10% along c, a contrast of 8 points by the unrounded values.", "Between 0.5 and 5 eV, a small sphere of it in water absorbs with its most prominent peak at 1.64 eV, where its cross-section for each volume is 29 μm² per μm³ and ε is −2.8 + 2.7i for the polarisation that absorbs most. The sphere's plasmon needs ε₁ near −3.5 and a small ε₂.", "From 0.3 eV, the lowest energy that is looked at, to 0.99 eV the crystal is hyperbolic: ε₁ is negative for one polarisation and positive for another, and in both larger in size than ε₂. The loss matters least at 0.38 eV, where ε is −42 + 18i across c and 12 + 1.5i along c. Its upper end is set by the negative ε₁, and just beyond it ε is −2.4 + 2.5i across c.", "The remaining notes are on the crystal's structure and ground state.", "The magnetic order is undecided, since the lowest states are too close to rank with confidence.", "The Mn ions lie on a symmetry axis and, by a rough count from the net moment, may have their d level partly filled, and no run started from a Jahn–Teller distortion that alternates from ion to ion. So r²SCAN+U could have missed a gap that needs such a distortion, or an order of the orbitals or charges.", "The crystal comes out as a metal with its U, which suits insulators: a U favours moments, and an order of charges or orbitals that would open a gap can be missed."]}, "run_times": {"this_property": ["Our DFT code, r²SCAN+U single point with independent-particle optics (12 atoms, 784 k-points, 75 empty bands, spin-polarised): 27 min on 16 vCPUs (AMD EPYC)."]}}